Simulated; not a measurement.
{"formula": "C10H8ClN3O2Zn", "space_group": "P-1", "property": "relaxed structure and formation energy", "method": {"name": "r²SCAN+rVV10", "program": "dft", "known_error": "On molecular and organic crystals with hydrogen in our tests, none with a Hubbard U, it put 14 formation energies 0.1 eV per atom below their measured enthalpies, and made volumes 5% too small, on average. Its competing phases and elements may have used any of our builds. Put on one zero, their energies agreed within 0.13 meV per atom in nine of ten, but about one magnetic run in fifty ended in another state."}, "notes": ["The hull is built from a list of measured and predicted phases of these elements, in the same method. Most of those were relaxed by a learned potential and then loosely by DFT, which in a few left the potential's cell as it was.", "The formation energy leaves out zero-point energy, which matters with so much hydrogen.", "The cohesive energy is relative to free atoms, and not to free molecules.", "An organic compound can lie far above the hull and still keep, since its bonds change only over high barriers.", "The groups are judged by their atoms' distances, and leave out bonds to metals.", "A label such as C1 counts that element's sites, in the structure's order.", "The formation energy is relative to hcp Zn, graphite, O₂ molecules, N₂ molecules, H₂ molecules and Cl₂ molecules.", "Our list of phases has no other structure of this formula, so none was compared.", "In a crystal of molecules, the gap in r²SCAN+rVV10 was typically 35 to 45% narrower than by G₀W₀ in our tests."], "structure": {"cell": {"a": 7.616, "b": 7.869, "c": 9.241, "alpha": 93.67, "beta": 107.18, "gamma": 100.36}, "sites": [["Zn", "2i", 0.1665, 0.0962, 0.1826], ["C", "2i", 0.1108, 0.7228, 0.9464], ["C", "2i", 0.1431, 0.295, 0.4815], ["C", "2i", 0.1665, 0.3216, 0.6366], ["C", "2i", 0.227, 0.1959, 0.727], ["C", "2i", 0.24, 0.0331, 0.5043], ["C", "2i", 0.2647, 0.0494, 0.6603], ["C", "2i", 0.2755, 0.885, 0.4238], ["C", "2i", 0.2862, 0.6987, 0.0687], ["C", "2i", 0.3335, 0.7329, 0.4708], ["C", "2i", 0.3387, 0.6426, 0.3394], ["O", "2i", 0.0228, 0.6038, 0.8441], ["O", "2i", 0.0727, 0.8759, 0.9568], ["N", "2i", 0.1791, 0.1544, 0.4161], ["N", "2i", 0.2477, 0.8859, 0.2738], ["N", "2i", 0.2855, 0.7376, 0.224], ["H", "2i", 0.0927, 0.3862, 0.4044], ["H", "2i", 0.135, 0.4365, 0.6861], ["H", "2i", 0.2449, 0.2119, 0.8484], ["H", "2i", 0.3024, 0.5646, 0.0557], ["H", "2i", 0.3132, 0.9487, 0.727], ["H", "2i", 0.3694, 0.6955, 0.5844], ["H", "2i", 0.3738, 0.5187, 0.317], ["H", "2i", 0.4068, 0.7845, 0.0521], ["Cl", "2i", 0.413, 0.2654, 0.1413]], "relaxed_in": "r²SCAN+rVV10", "before_relaxation": {"source": "a measured one from the Crystallography Open Database", "space_group": "P-1", "cell": {"a": 7.817, "b": 8.031, "c": 9.326, "alpha": 94.84, "beta": 107.31, "gamma": 98.51}, "sites": [["Zn", "2i", 0.1662, 0.0942, 0.1783], ["C", "2i", 0.1109, 0.7258, 0.9424], ["C", "2i", 0.1454, 0.2914, 0.4823], ["C", "2i", 0.1695, 0.3176, 0.6358], ["C", "2i", 0.2275, 0.1938, 0.7229], ["C", "2i", 0.24, 0.0325, 0.5008], ["C", "2i", 0.2644, 0.0501, 0.6547], ["C", "2i", 0.2748, 0.8848, 0.4189], ["C", "2i", 0.2831, 0.7005, 0.0622], ["C", "2i", 0.3307, 0.7351, 0.4616], ["C", "2i", 0.3351, 0.6469, 0.3325], ["O", "2i", 0.0293, 0.6122, 0.8407], ["O", "2i", 0.0702, 0.8746, 0.9564], ["N", "2i", 0.1798, 0.1523, 0.4144], ["N", "2i", 0.2468, 0.887, 0.2695], ["N", "2i", 0.2836, 0.739, 0.2185], ["H", "2i", 0.1035, 0.3739, 0.4236], ["H", "2i", 0.147, 0.4169, 0.6798], ["H", "2i", 0.2416, 0.2071, 0.8261], ["H", "2i", 0.2979, 0.5834, 0.0454], ["H", "2i", 0.3052, 0.9659, 0.7117], ["H", "2i", 0.359, 0.7023, 0.558], ["H", "2i", 0.3681, 0.5408, 0.3243], ["H", "2i", 0.3871, 0.7722, 0.0492], ["Cl", "2i", 0.4053, 0.2558, 0.142]]}}, "values": {"formation_energy_eV_per_atom": -0.27, "energy_above_hull_meV_per_atom": 219, "cohesive_energy_eV_per_atom": 5.02, "band_gap_eV": 3.04, "gap_is_direct": false, "least_direct_gap_eV": 3.05, "density_g_per_cm3": 1.95, "volume_Å3_per_atom": 10.33, "magnetic_order": "none", "covalent_groups_of_non_metals_per_formula_unit": {"C10H8N3O2": 1}, "dimensions_of_bonding": 0, "is_polar": false, "nearest_neighbours_Å": {"C–H": 1.08, "C–O": 1.23, "C–N": 1.34, "N–N": 1.34, "Zn–O": 1.95, "Zn–Cl": 2.24}, "neighbours": {"Zn": "2 O at 1.95 and 2.47 Å, 2 N at 2.02 and 2.15 Å and 1 Cl at 2.24 Å", "C1": "2 O at 1.23 and 1.29 Å (125° apart) and 1 C at 1.52 Å", "C2 and C10": "1 H at 1.08 Å, 1 N at 1.34 to 1.35 Å and 1 C at 1.38 to 1.39 Å (N–C–C 108 to 123°)", "C3, C4, C6 and C9": "1 H at 1.08 to 1.09 Å and 2 C at 1.38 to 1.40 Å (C–C–C 105 to 119°)", "C5 and C7": "1 N at 1.34 to 1.35 Å and 2 C at 1.39 to 1.45 Å", "C8": "2 H at 1.09 Å (109° apart), 1 N at 1.45 Å and 1 C at 1.52 Å (N–C–C 114°)", "O1": "1 C at 1.23 Å", "O2": "1 C at 1.29 Å and 2 Zn at 1.95 and 2.47 Å", "N1": "2 C at 1.34 and 1.35 Å (119° apart) and 1 Zn at 2.15 Å", "N2": "1 N at 1.34 Å, 1 C at 1.34 Å (N–N–C 107°) and 1 Zn at 2.02 Å", "N3": "1 N at 1.34 Å and 2 C at 1.35 and 1.45 Å", "H1, H2, H3, H4, H5, H6, H7 and H8": "1 C at 1.08 to 1.09 Å", "Cl": "1 Zn at 2.24 Å"}, "shortest_distances_of_other_pairs_Å": {"Zn–Zn": 3.61}, "lowest_mixture_of_other_formulas": [{"formula": "C", "share_of_atoms": 0.36}, {"formula": "NH4CH2O2N", "space_group": "Ibam", "share_of_atoms": 0.33, "formation_energy_eV_per_atom": -0.731, "structure_is_from": "the Materials Project"}, {"formula": "Zn(NH3)2Cl2", "space_group": "Ima2", "share_of_atoms": 0.22, "formation_energy_eV_per_atom": -0.771, "structure_is_by_analogy": true}, {"formula": "C3H6N6", "space_group": "P2_1/c", "share_of_atoms": 0.05, "formation_energy_eV_per_atom": -0.23}, {"formula": "ZnO", "space_group": "P6_3mc", "share_of_atoms": 0.04, "formation_energy_eV_per_atom": -1.665, "structure_is_from": "the Materials Project"}], "energy_above_that_mixture_meV_per_atom": 219}, "measured": ["Measured at 291 K: a = 7.817 Å, b = 8.031 Å, c = 9.326 Å, α = 94.84°, β = 107.31° and γ = 98.51° (Inorganica Chimica Acta, 2012; COD 1512433). The relaxed volume is 5.7% smaller. In the measured cell, the relaxed fractional coordinates put every atom but H within 0.10 Å of its measured place, and every H within 0.25 Å. A measured place of H is often rough, above all where it was found with X-rays, which hardly see H and put it too near the atom that it is bonded to."], "notes_on_the_results": {"notes": ["DFT reaches this structure both by itself and after a learned potential has taken the relaxation's first steps. No distortion of lower symmetry was looked for, except any that an order of spins or orbitals brings, so the crystal may be unstable against one.", "Its volume ends 6% smaller than in the measured structure from which it began. The calculation leaves out thermal and zero-point expansion.", "Through its 2 O, 2 N and 1 Cl, Zn shares an edge with 1 Zn. That count leaves out C.", "The strongest bonds, judged by their lengths, form separate Zn₂C₂₀O₄N₆H₁₆Cl₂ groups, and the shortest contact between those is O–H at 2.34 Å. Between atoms other than H it is C–O at 3.02 Å.", "No moments survive from a start with parallel spins.", "The band gap is indirect, from the zone-boundary point k = (0.5, 0, 0) to a point near k = (0.23, −0.04, 0.07). At their nearest, the two edges' k-points lie 0.24 Å⁻¹ apart. The least direct gap lies at the zone-boundary point k = (0.5, 0, 0). Here k is in the reciprocal axes of the conventional cell."]}, "run_times": {"relaxation_and_ground_state": ["The learned potential PET-MAD, first guess at the structure, which DFT may not use (50 atoms): 63 s on 4 vCPUs (AMD EPYC).", "r²SCAN+rVV10 single point, 2 runs (50 atoms, 18 k-points, spin-polarised): 13 to 16 s each on 16 vCPUs (Intel Xeon).", "r²SCAN+rVV10 relaxation, 4 runs (50 atoms): from 11 s (18 k-points, 2 steps) to 54 s (18 k-points, 16 steps) on 16 vCPUs (Intel Xeon), summing to 2.0 min.", "r²SCAN+rVV10 single point with band energies, 2 runs (50 atoms, 18 k-points): 18 s (bands at 107 k-points) and 18 s (bands at 31 k-points) on 16 vCPUs (Intel Xeon).", "Together these used 54 vCPU-minutes."]}}